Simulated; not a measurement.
{"formula": "Cd(VO)2(PO4)2", "space_group": "P2_1/c", "property": "orbital make-up of the electronic states", "method": {"name": "r²SCAN+U (U = 1 eV on V), with Löwdin's projections of the states", "program": "our DFT code", "known_error": "In our tests on eleven compounds of Cr to Ni, VASP's U, which acts on other orbitals than our DFT code's, gave the d states 1 to 9 points more of the valence edge, in one made the lowest empty state another band's, and moved the d states' centre up by up to 0.4 eV and the anion's p down by up to 0.6 in the five where those were compared, while another choice of orbitals often changes a share by 10 to 60% of itself."}, "notes": ["Our DFT code projects the states on free atoms' orbitals, made orthogonal by Löwdin's method, and our own script averages over energy, so counts and shares are approximate.", "A shell's centre is the mean energy of the middle 80% of its filled states, over all its element's atoms, and its marks are the means around their 10% and 90% points. Its count includes its share of the bonds, so a formally empty shell has one too.", "What a shell has below the lowest energy that is counted, as in the 2s bands of N, O and F, is left out, so its count can be short.", "In our tests against measurement (in arXiv:1505.05245 and arXiv:2007.11150), r²SCAN put the d states of Zn and Cd 1.6 to 3.2 eV too high.", "Energies are from the valence-band top, and states are counted down to −12 eV, or −17 for Cd 4d. A shell may have gaps between its marks, so its centre is a mean and needn't be a level. Weight in a distant band can pull a mark far out, and the centre too.", "The U lowers the filled states of the shell that it acts on and raises the empty ones, so these figures depend on its size.", "The shares of the highest filled and the lowest empty state are means over any states that are degenerate with them. Those within 0.3 eV can differ, since a flatter band nearby can outweigh that state.", "The rest of the states lies in shells that aren't named, such as most elements' outer s, or in no orbital, as between the atoms. Most metals' empty p shells aren't projected on, so their neighbours' counts and shares take in part of that weight.", "The remaining notes are on the crystal's structure and ground state.", "r²SCAN+U can choose the wrong magnetic order, or give one to a crystal that really has none.", "A U can give moments to a compound with one d electron that really has none, as it does the metal SrVO₃, and VO₂, whose ions really pair."], "caution": "The crystal's structure or ground state is in some doubt; see the notes after the results.", "structure": {"cell": {"a": 5.179, "b": 7.963, "c": 17.224, "beta": 92.83}, "sites": [["Cd", "4e", 0.0944, 0.2239, 0.1829], ["V", "4e", 0.1583, 0.6258, 0.569], ["V", "4e", 0.457, 0.0332, 0.3518], ["P", "4e", 0.3348, 0.0628, 0.8151], ["P", "4e", 0.3595, 0.2323, 0.5154], ["O", "4e", 0.0949, 0.0109, 0.8596], ["O", "4e", 0.1353, 0.1371, 0.0111], ["O", "4e", 0.2051, 0.6951, 0.1103], ["O", "4e", 0.2321, 0.5926, 0.8171], ["O", "4e", 0.3016, 0.5203, 0.2352], ["O", "4e", 0.3225, 0.2452, 0.3002], ["O", "4e", 0.3257, 0.106, 0.4496], ["O", "4e", 0.3278, 0.1437, 0.5951], ["O", "4e", 0.3828, 0.6771, 0.4847], ["O", "4e", 0.4141, 0.5078, 0.642]], "relaxed_in": "r²SCAN+U (U = 1 eV on V)", "starting_structure": "a measured one from the Crystallography Open Database"}, "values": {"filled_shells": {"Cd 4d": {"electrons_per_atom": 9.9, "centre_eV": -7.87, "lower_mark_eV": -8.4, "upper_mark_eV": -6.0}, "V 3d": {"electrons_per_atom": 3.0, "centre_eV": -3.43, "lower_mark_eV": -6.8, "upper_mark_eV": -0.2}, "P 3p": {"electrons_per_atom": 1.0, "centre_eV": -6.59, "lower_mark_eV": -8.0, "upper_mark_eV": -3.8}, "O 2p": {"electrons_per_atom": 5.0, "centre_eV": -4.22, "lower_mark_eV": -7.7, "upper_mark_eV": -2.1}}, "shares_within_0.3_eV_of_the_valence_band_top_percent": {"V 3d": 69, "O 2p": 28, "P 3p": 1, "the rest": 3}, "shares_within_0.3_eV_of_the_conduction_band_bottom_percent": {"V 3d": 71, "O 2p": 23, "the rest": 5}, "shares_of_the_highest_filled_state_percent": {"V 3d": 67, "O 2p": 30, "the rest": 3}, "shares_of_the_lowest_empty_state_percent": {"V 3d": 72, "O 2p": 21, "P 3p": 1, "the rest": 6}, "other_spins_edge_below_the_valence_band_top_eV": 1.51, "other_spins_edge_above_the_conduction_band_bottom_eV": 0.74, "top_and_bottom_have_opposite_spins": false}, "ground_state": {"method": "r²SCAN+U", "program": "our DFT code", "energy_above_hull_meV_per_atom": 0, "magnetic_order": "ferromagnetic", "kind_of_order_is_decided_in_this_method": false}, "notes_on_the_results": {"notes": ["The remaining notes are on the crystal's structure and ground state.", "The magnetic order is undecided, since the lowest states are too close to rank with confidence.", "The gap depends on the order: in r²SCAN+U and on the same k-points, another state, with opposed spins and no net moment, has a gap that is 0.17 eV wider.", "The electrons with a U may settle in several states, and this is the lowest that a search found in this cell."]}, "run_times": {"this_property": ["Our DFT code, r²SCAN+U single point with density of states (60 atoms, 60 k-points, 308-point k-mesh for the density of states, spin-polarised): 10 min on 16 vCPUs (Intel Xeon)."]}}